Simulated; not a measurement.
{"formula": "Ba4InSn", "space_group": "C2/c", "property": "electric field gradients and quadrupole couplings", "method": {"name": "r²SCAN", "program": "dft", "known_error": "In our tests on 74 crystals, 83 quadrupole couplings of various elements lay typically 10% from the measured ones, and within 25% four times in five, though small ones can be far off."}, "notes": ["The gradients are for atoms at rest. Vzz is the tensor's principal value of largest size. A coupling is the size of eQVzz/h, for the isotope's tabulated quadrupole moment Q (Stone, IAEA, INDC(NDS)-0833, 2021). A site's number counts its element's sites in the structure's order.", "Spin–orbit coupling is left out, which can move the gradients at and beside In and Sn. In our tests it moved some heavy elements' by next to nothing, and Bi's in Bi₂Se₃ by over half."], "caution": "Some of these results are doubtful; see the notes after them.", "values": {"sites": {"Ba1": {"Vzz_1e21_V_per_m2": 7.69, "asymmetry": 0.98, "isotope": "137Ba", "quadrupole_coupling_size_MHz": 43.9, "highest_NQR_line_MHz": 25.2}, "Ba2": {"Vzz_1e21_V_per_m2": -12.2, "asymmetry": 0.98, "isotope": "137Ba", "quadrupole_coupling_size_MHz": 69.4, "highest_NQR_line_MHz": 39.9}, "In": {"Vzz_1e21_V_per_m2": 16.3, "asymmetry": 0.25, "Vzz_axis": "along c (towards a neighbouring In)", "isotope": "115In", "quadrupole_coupling_size_MHz": 305, "highest_NQR_line_MHz": 50.5}, "Sn": {"Vzz_1e21_V_per_m2": 13.1, "asymmetry": 0.24}}}, "structure": {"cell": {"a": 11.178, "b": 15.981, "c": 7.879, "beta": 122.09}, "sites": [["Ba", "8f", 0.1268, 0.1768, 0.0785], ["Ba", "8f", 0.1936, 0.4475, 0.258], ["In", "4e", 0, 0.0096, 0.25], ["Sn", "4e", 0, 0.638, 0.25]], "relaxed_in": "r²SCAN", "starting_structure": "a calculated one from the Alexandria database"}, "ground_state": {"method": "r²SCAN", "program": "dft", "energy_above_hull_meV_per_atom": 83, "magnetic_order": "none"}, "notes_on_the_results": {"notes": ["At In, a coarser mesh of k-points changes the gradient by 6%.", "By Löwdin's projections, In's p orbital along the axis of Vzz holds 0.59 electrons, and the two across it 0.91 each on average. These counts move charge from anions to cations, so they compare only between sites with like neighbours, and to about 0.03 electron. In our tests such counts followed large changes of a gradient, but not always those of about 10%.", "At Ba1, Ba2 and Sn, a coarser mesh of k-points may change the gradient by up to a quarter, or by 0.04 × 10²¹ V/m² where it is small.", "Where the asymmetry is near 1, Vzz's sign and axis say little."]}, "run_times": {"this_property": ["r²SCAN single point with electric field gradients, 2 runs (12 atoms): 15 s (175 k-points) and 25 s (320 k-points) on 16 vCPUs (AMD EPYC).", "r²SCAN single point (12 atoms, 150 k-points): 35 s on 16 vCPUs (AMD EPYC).", "Together these used 20 vCPU-minutes."]}}